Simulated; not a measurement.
{"formula": "KCo2In9", "space_group": "P6/mmm", "property": "optical response and colour of a metal", "method": {"name": "r²SCAN", "program": "dft", "known_error": "In our tests on 21 metals, its reflectance near 633 nm missed the measured one by 4 percentage points in the median, but by 19 to 28 in copper, TiN and AuAl₂, and in an earlier test by 38 in VN."}, "notes": ["The spectrum is that of independent particles, without local fields or spin–orbit coupling. The free electrons' damping isn't calculated, but taken as 0.1 eV. The transitions between bands are smeared by 0.1 eV, and their lifetimes, which would smooth peaks and dips, are left out.", "A reflectance is a flat surface's at normal incidence, and the colour is that of its mirror reflection in daylight. They and ε are means over polarisations. The film is free-standing and has that mean ε, and the sunlight is AM1.5G. The sphere is far smaller than the wavelength, and a value for a range is a mean over photon energy.", "These are the figures of the magnetic order that is given, and can change much with that order. The plasma energy and colour can be far off if the moments are false.", "The lowest plasmon is taken as the first energy at which ε₁ rises through zero with an ε₂ under 2, or under 5 if that zero is sharp. The strongest peak of energy loss can lie far higher. Over 8 eV ε₁ often grazes zero, so the plasmon can be many eV wide, and another zero could have counted. Its energy hasn't been tested against measurement.", "The remaining notes are on the crystal's structure and ground state.", "r²SCAN puts the magnetic metals Cr, Fe and Co too low in energy beside many of their compounds, so one that has been made can seem unstable, most of all where that element is among its competing phases."], "caution": "The crystal's structure or ground state is in some doubt; see the notes after the results.", "values": {"unscreened_plasma_energy_of_free_electrons_eV": 2.55, "least_unscreened_plasma_energy_over_polarisations_eV": 2.45, "polarisation_of_plasmon_and_onset": "along c", "lowest_plasmon_eV": 11.7, "interband_onset_eV": null, "reflectance_percent": {"450 nm": 63, "550 nm": 61, "633 nm": 63, "650 nm": 63}, "permittivity_at_633_nm": {"ε1": -3.2, "ε2": 33}, "interband_ε2": {"0.5 eV": 24, "0.75 eV": 28, "1 eV": 43, "1.25 eV": 41, "1.5 eV": 45, "2 eV": 31, "3 eV": 17, "5 eV": 5.6}, "plasmonic_quality_−ε1/ε2_at_633_nm": 0.1, "colour_CIELAB": {"L*": 83, "a*": 1, "b*": -1, "C*": 1}, "sunlight_absorbed_by_an_opaque_piece_percent": 38, "daylight_through_a_10_nm_film_percent": 15, "width_of_hyperbolic_range_eV": 0.0, "absorption_of_a_small_sphere_in_water_um2_per_um3": {"400 to 700 nm": 11, "700 to 1350 nm": 3.0}, "mean_interband_ε2_from_800_to_2500_nm": 36}, "structure": {"cell": {"a": 8.751, "c": 4.232}, "sites": [["K", "1a", 0, 0, 0], ["Co", "2c", "1/3", "2/3", 0], ["In", "3f", 0.5, 0, 0], ["In", "6m", 0.2097, 0.4194, 0.5]], "relaxed_in": "r²SCAN", "starting_structure": "a measured one from the Crystallography Open Database"}, "ground_state": {"method": "r²SCAN", "program": "dft", "energy_above_hull_meV_per_atom": 1, "magnetic_order": "antiferromagnetic"}, "notes_on_the_results": {"notes": ["The free electrons' plasma energy is 2.55 eV (2.4 across c and 2.7 along c). The plasmon is given for light polarised along c, where the crystal conducts best. That polarisation's ε₁ first rises through zero at 0.50 eV, but with an ε₂ of 19 that is too damped to count as a plasmon. The lowest zero that is sharp, or has little loss, is the plasmon at 11.70 eV.", "Up to 8 eV, the mean ε₂ of the transitions between bands has a local peak of 46 at 1.4 eV. For light polarised along c, the ε₂ of the transitions between bands is already over 1 at 0.3 eV, the lowest energy that is looked at, so no onset is given. A clear window, in which it stays under 1 just above the plasmon, is looked for only where the plasmon lies under 5 eV.", "At 633 nm, by axis, ε is −8.3 + 35i across c and 6.9 + 29i along c. Depending on the polarisation, it reflects 66% across c and 57% along c, a contrast of 10 points by the unrounded values.", "The absorption of a small sphere of it in water has no strong, clear peak between 0.5 and 5 eV, but rises to 83 μm² per μm³ by 5 eV. The sphere's plasmon needs ε₁ near −3.5 and a small ε₂.", "From 1.63 eV to 2.39 eV, ε₁ is negative for one polarisation and positive for another, and that is the widest of several such stretches. But to count as hyperbolic it has to be larger in size than ε₂ in both, and no such range is 0.05 eV wide. Within that stretch it comes nearest at 1.96 eV, where ε is −8.3 + 34i across c and 6.9 + 29i along c.", "The remaining notes are on the crystal's structure and ground state.", "Only some starts reach its moments, and DFT often gives such a metal moments that the real one lacks, so this one's may not be real."]}, "run_times": {"this_property": ["r²SCAN single point with independent-particle optics (24 atoms, 6×6×6 k-mesh, 176 empty bands, spin-polarised): 2.2 h on 16 vCPUs (AMD EPYC)."]}}